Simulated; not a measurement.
{"formula": "PaUO4", "space_group": "I4_1/amd", "property": "effective masses", "method": {"name": "r²SCAN+U without spin–orbit coupling or phonons, as the bare bands' conductivity masses, averaged over each edge's carriers at 300 K", "program": "The DFT code and BoltzTraP2 26.3.1"}, "notes": ["A carrier's mass is the harmonic mean over directions.", "The distance to the next band is the least at one k-point, among the states within 0.1 eV of the edge.", "The masses are averaged over magnetic domains.", "A density-of-states mass is that of one band with both spins which would hold as many carriers.", "The moments are held in their order, which a real crystal may have lost at 300 K. Another order, even of nearly the same energy, can halve or double a heavy mass.", "These masses can depend strongly on the U, and with the same U two codes differed by a quarter in one of our tests. Real carriers in such a crystal may hop as small polarons, which are left out.", "In reality an actinide's 5f bands are much changed by spin–orbit coupling and by correlation, which are left out, so the figures for any edge that is made of them are only a rough guide.", "Coordinates of k are in the reciprocal axes of the conventional cell.", "The remaining notes are on the crystal's structure and ground state.", "Few compounds of Pa have been made, so a missing competing phase is likelier than usual.", "A partly filled 5f shell has several states in r²SCAN, and a calculation can end in one that is up to 0.1 eV per atom above the lowest, with another gap and another ranking of the magnetic orders.", "The ground state's moments on protactinium and uranium are the spins alone, without the orbital moments that spin–orbit coupling brings. The real moments on protactinium and uranium, and their order, may be quite different, or they may vanish.", "r²SCAN puts the filled 5f levels of protactinium too high and the empty ones too low, so the real gap may be much wider than r²SCAN's, as it was by 1.5 to 2 eV in our tests of three dioxides.", "With spin–orbit coupling a gap in r²SCAN+U is usually too narrow, so it needn't be nearer the real one than the gap without.", "r²SCAN+U can choose the wrong magnetic order, or give one to a crystal that really has none."], "caution": "Some of these results are doubtful; see the notes after them.", "structure": {"origin_choice": 2, "cell": {"a": 5.485, "c": 10.937}, "sites": [["Pa", "4a", 0, 0.75, 0.125], ["U", "4b", 0, 0.25, 0.375], ["O", "16f", 0.2368, 0, 0]], "relaxed_in": "r²SCAN+U (U = 1 eV on uranium)", "starting_structure": "a calculated one from the Alexandria database"}, "values": {"electron_mass_mₑ": 2.7, "electron_masses_by_direction_mₑ": {"in the ab plane": 2.3, "along c": 4.4}, "electron_density_of_states_mass_mₑ": 3.5, "effective_density_of_conduction_states_at_300_K_per_cm3": 1.6e+20, "conduction_bottom_at": "near k = (0.38, 0.04, 0)", "distance_to_the_next_conduction_band_of_its_spin_eV": 0.15, "distance_to_the_conduction_bottom_of_the_other_spin_eV": 0.19, "hole_mass_mₑ": 7.3, "hole_masses_by_direction_mₑ": {"in the ab plane": 6.5, "along c": 9.8}, "hole_density_of_states_mass_mₑ": 11, "effective_density_of_valence_states_at_300_K_per_cm3": 9e+20, "valence_top_at": "near k = (0, 0, 0.64)", "distance_to_the_next_valence_band_of_its_spin_eV": 0.0, "distance_to_the_valence_top_of_the_other_spin_eV": "over 3"}, "ground_state": {"method": "r²SCAN+U", "program": "dft", "energy_above_hull_meV_per_atom": 0, "magnetic_order": "ferromagnetic"}, "notes_on_the_results": {"notes": ["Spin–orbit coupling, which is left out, takes much of r²SCAN+U's gap, so the real masses may be far from these, and even several times lighter.", "Holes, whose edge lies at a point near k = (0, 0, 0.64): 6.50 mₑ in the ab plane and 9.77 along c, with a harmonic mean of 7.32. Their density-of-states mass, that of one band with both spins which would hold as many carriers as all their valleys do, is 10.8 mₑ. At the edge's own wavevector, the next band of its spin lies 0.15 eV lower. Among the states within 0.1 eV of the edge, that vertical distance falls to zero. The other spin's edge lies about 3.75 eV lower.", "HSE06 puts the conduction bottom at zone-boundary point k = (0.5, 0, 0.5), so the electrons' masses may differ from these.", "HSE06 puts the valence top near k = (0.27, 0.07, 1), so the holes' masses may differ from these.", "The gap of these bands, 0.12 eV, is well under HSE06's, 0.49, so their edges may be other states than the real ones, or have other shapes.", "The remaining notes are on the crystal's structure and ground state.", "An order of the f orbitals shifts atoms by up to 0.03 Å, which is averaged out in the structure that is given."], "on_the_method": {"known_error": "We have no test on magnets or on bands as narrow as its holes', whose masses depend strongly on the functional and the U, and whose real carriers often hop as small polarons."}}, "run_times": {"this_property": ["r²SCAN+U single point with band energies, 6 runs (12 atoms, 768 k-points, spin-polarised): from 64 s (bands at 71 k-points) to 4.2 min (bands at 280 k-points) on 16 vCPUs, summing to 18 min.", "BoltzTraP2, band interpolation and Boltzmann transport (12 atoms, 13 bands, 378 irreducible k-points): 12 s on 4 vCPUs (AMD EPYC).", "Together these used 4.9 vCPU-hours."]}}